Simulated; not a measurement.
{"series": "Core levels of the products of the adsorption of light diatomic gases on bare RuAl(110)", "what_changes": "the molecule", "about": "These values are gathered from the members' own records, and the series may have further members that aren't given here. A pair of members is compared in the methods that have both. The methods disagree on it if two put it in opposite orders, each by more than any stated margin, and it's otherwise too close to tell if one is within that margin. Signs are counted likewise. A percentage is null where the mean size is within the margin. Agreement between methods doesn't show that they're right.", "quantities": [{"quantity": "O 1s binding energy from the Fermi level, in eV", "methods_and_checks": ["Plane-wave PAW DFT in VASP 6.6.1, as the difference of total energies with and without a core hole, corrected on a surface for the hole's periodic images. Each functional takes the same structure, which r²SCAN+rVV10 in our DFT code relaxed, mostly from a learned potential's proposal. Each element's binding energies are tied to one measured line, so the functionals' agreement on their size shows little, and it's their changes between members that test them. The runs have a frozen core, and on our test molecules r²SCAN's 2p shifts of Al, Si, P and S were on average 6 to 7% larger than all-electron PySCF's, by up to 0.6 eV, and some metals' were off by as large a share or more. A small shift whose initial- and final-state parts nearly cancel can be off by a larger one. A member with unlike atoms of an element gives the sort that its note names. Unless the quantity names an element, that atom can be of another element from one member to the next, as the one that binds comes first. Outside metals each face has its own zero, its vacuum level, so a change of binding energy between faces includes that of their potentials, and spectra wouldn't show it as it stands. Members can differ in their site and coverage, and their own records have the known errors."], "members": [{"member": "NO", "note": "1s of O, bonded to 2 Al and 2 Ru of the surface; its sort is unchecked against measurements", "r²SCAN": 529.55, "RPBE": 529.61, "PBEsol": 529.81}, {"member": "O2", "note": "1s of O, bonded to 2 Al and 2 Ru of the surface; its sort is unchecked against measurements", "r²SCAN": 529.71, "RPBE": 529.75, "PBEsol": 529.95}], "agreement": {"margin": 0.1, "all methods": {"on_each_member's_sign": {"agree": 2, "disagree": 0}, "on_each_pair's_order": {"agree": 1, "disagree": 0}}, "RPBE against r²SCAN": {"on_each_member's_sign": {"agree": 2, "disagree": 0}, "on_each_pair's_order": {"agree": 1, "disagree": 0}, "mean_difference": 0.05, "mean_absolute_difference_as_percent_of_the_mean_size": 0.0, "mean_absolute_difference_in_changes_between_members_as_percent_of_their_mean_size": 12.5}, "PBEsol against r²SCAN": {"on_each_member's_sign": {"agree": 2, "disagree": 0}, "on_each_pair's_order": {"agree": 1, "disagree": 0}, "mean_difference": 0.25, "mean_absolute_difference_as_percent_of_the_mean_size": 0.0, "mean_absolute_difference_in_changes_between_members_as_percent_of_their_mean_size": 12.5}}}, {"quantity": "shift from the substrate's own line, of a surface atom that the species has changed, in eV", "methods_and_checks": ["Plane-wave PAW DFT in VASP 6.6.1, as the difference of total energies with and without a core hole, corrected on a surface for the hole's periodic images. Each functional takes the same structure, which r²SCAN+rVV10 in our DFT code relaxed, mostly from a learned potential's proposal. Each element's binding energies are tied to one measured line, so the functionals' agreement on their size shows little, and it's their changes between members that test them. The runs have a frozen core, and on our test molecules r²SCAN's 2p shifts of Al, Si, P and S were on average 6 to 7% larger than all-electron PySCF's, by up to 0.6 eV, and some metals' were off by as large a share or more. A small shift whose initial- and final-state parts nearly cancel can be off by a larger one. A member with unlike atoms of an element gives the sort that its note names. Unless the quantity names an element, that atom can be of another element from one member to the next, as the one that binds comes first. Outside metals each face has its own zero, its vacuum level, so a change of binding energy between faces includes that of their potentials, and spectra wouldn't show it as it stands. Members can differ in their site and coverage, and their own records have the known errors."], "members": [{"member": "NO", "note": "3d5/2 of surface Ru bonded to 6 Al and 4 Ru, and to N of the species; its sort is unchecked against measurements", "r²SCAN": 0.84, "RPBE": 0.77, "PBEsol": 0.77}, {"member": "O2", "note": "2p3/2 of surface Al bonded to 6 Ru, and to 2 O of the species; its sort is unchecked against measurements", "r²SCAN": 0.85, "RPBE": 0.8, "PBEsol": 0.77}], "agreement": {"margin": 0.1, "all methods": {"on_each_member's_sign": {"agree": 2, "disagree": 0}, "on_each_pair's_order": {"agree": 0, "disagree": 0, "too_close_to_tell": 1}}, "RPBE against r²SCAN": {"on_each_member's_sign": {"agree": 2, "disagree": 0}, "on_each_pair's_order": {"agree": 0, "disagree": 0, "too_close_to_tell": 1}, "mean_difference": -0.06, "mean_absolute_difference_as_percent_of_the_mean_size": 7.1, "mean_absolute_difference_in_changes_between_members_as_percent_of_their_mean_size": null}, "PBEsol against r²SCAN": {"on_each_member's_sign": {"agree": 2, "disagree": 0}, "on_each_pair's_order": {"agree": 0, "disagree": 0, "too_close_to_tell": 1}, "mean_difference": -0.075, "mean_absolute_difference_as_percent_of_the_mean_size": 8.9, "mean_absolute_difference_in_changes_between_members_as_percent_of_their_mean_size": null}}}]}